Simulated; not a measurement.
{"material": "amorphous Al₆₇Hf₁₇La₁₆ oxynitride with 42% N", "nominal_atomic_percent": {"Al": 29.01, "Hf": 7.36, "La": 6.93, "N": 23.82, "O": 32.89}, "how_its_cells_were_made": "The learned potential PET-MAD-S 1.6 cooled 6 melts of about 99 atoms (starting temperature 3500 to 3800 K) at 77 to 83 K/ps, with its pressure corrected to DFT's, to 45% of their starting temperature, and then to 300 K in a few ps. VASP, in r²SCAN+rVV10 without spin, then relaxed each glass's atoms and volume at 0 K. Springs kept the hot anions from pairing. So fast a quench leaves more disorder than a real glass has, and the composition may really crystallise or unmix.", "cell": "Number 6 of 6. One cell's values scatter about the glass's.", "atoms_in_the_cell": {"Al": 29, "Hf": 7, "La": 6, "N": 23, "O": 32}, "structure": {"method": "A learned potential's quench, last relaxed in r²SCAN+rVV10 by our DFT code.", "cubic_cell_side_angstrom": 10.68, "positions_angstrom": {"Al": [[7.34, 4.1, 6.48], [3.3, 6.66, 2.58], [6.13, 8.14, 3.51], [0.87, 9.97, 1.98], [7.12, 9.83, 5.55], [3.54, 9.39, 4.63], [4.11, 3.76, 2.01], [2.42, 4.15, 7.31], [7.96, 6.79, 5.31], [8.65, 9.44, 8.22], [2.02, 8.09, 0.04], [1.05, 4.36, 3.19], [1.96, 6.58, 5.08], [3.34, 3.42, 9.83], [3.29, 2.4, 4.09], [6.6, 1.16, 7.91], [7.48, 10.64, 10.63], [8.36, 10.1, 2.79], [8.47, 6.3, 8.51], [8.92, 4.33, 3.21], [1.96, 2.1, 1.07], [8.74, 1.93, 4.46], [0.56, 7.65, 7.88], [0.72, 2.59, 6.04], [9.64, 1.7, 1.43], [3.17, 8.82, 7.66], [3.63, 6.6, 8.9], [3.87, 9.43, 1.94], [5.21, 3.11, 7.21]], "Hf": [[6.21, 4.46, 3.8], [5.88, 8.67, 8.55], [10.27, 5.36, 6.42], [3.3, 0.78, 6.76], [4.59, 0.13, 10.37], [5.65, 0.78, 3.55], [4.71, 6.32, 5.81]], "La": [[9.89, 7.32, 2.62], [0.04, 4.9, 10.25], [0.14, 1.31, 9.21], [6.57, 6.9, 0.77], [7.15, 3.39, 10.63], [0.16, 9.86, 5.59]], "N": [[8.15, 0.65, 1.46], [2.37, 3.13, 2.58], [7.39, 4.72, 2.15], [4.98, 2.79, 3.38], [5.46, 9.49, 4.61], [4.18, 10.21, 8.37], [10.28, 6.27, 8.45], [6.2, 9.34, 10.4], [7.71, 0.4, 4.28], [6.31, 6.59, 4.51], [6.96, 2.99, 7.93], [2.14, 7.83, 8.88], [7.16, 10.16, 7.38], [0.57, 7.19, 6.02], [2.54, 9.6, 6.14], [8.2, 5.68, 6.81], [7.89, 3.54, 4.78], [0.59, 3.78, 7.48], [5.48, 4.46, 6.07], [4.95, 0.17, 1.84], [0.63, 0.89, 1.12], [4.46, 7.49, 7.41], [7.7, 8.36, 2.5]], "O": [[3.11, 9.45, 0.37], [9.21, 5.92, 4.33], [2.82, 5.41, 6.09], [2.58, 6.71, 0.95], [1.61, 3.26, 10.41], [3.64, 0.7, 4.54], [2.42, 9.5, 3.02], [2.57, 2.71, 5.69], [3.34, 1.7, 10.64], [4.41, 5.31, 2.79], [8.08, 5.47, 10.02], [8.34, 8.5, 5.5], [8.87, 10.65, 9.49], [0.56, 8.56, 0.93], [5.27, 1.44, 6.63], [3.63, 2.86, 8.08], [9.5, 2.78, 10.64], [10.38, 4.91, 2.13], [10.35, 9.23, 7.8], [4.7, 7.9, 2.31], [3.4, 7.47, 4.49], [10.2, 9.73, 3.17], [9.52, 2.59, 2.95], [0.41, 4.03, 4.81], [1.31, 1.09, 7.21], [1.74, 6.01, 3.42], [7.84, 7.92, 8.67], [6.32, 1.19, 9.76], [10.13, 1.49, 5.47], [2.94, 5.0, 8.89], [5.1, 6.94, 9.77], [4.6, 3.92, 0.32]]}}, "density": {"method": "The volume that VASP's r²SCAN+rVV10 gave after the learned potential's quench.", "known_error": "It was 4% from the measured density (root mean square) in 45 oxide glasses and dense films.", "g_per_cm3": 5.04}, "thermal_conductivity": {"method": "Calculated by the harmonic theory of Allen and Feldman, in r²SCAN+rVV10 without spin, by our plane-wave PAW DFT code. That relaxed the cell's atoms again at its volume, to 0.003 eV/Å, and found its force constants by perturbation theory, at 500 eV and Γ. They were interpolated to 4×4×4 wavevectors, with the long-ranged forces of the Born charges. A mode's diffusivity sums its couplings to the others by the heat flux, and we gave that sum's delta function a Gaussian's standard deviation of 1.4 meV, which is four spacings of the lower half of the modes. The modes have Bose–Einstein statistics, and the structure is frozen at every temperature. Anharmonicity, the long free paths of sound waves, any electrons' heat and a film's interfaces are left out.", "known_error": "It usually reads low, and it failed its check on films. For about 55 bulk oxide glasses at room temperature, it gave a median 0.8 of the measured value, and 0.65 to 1.1 for eight in ten. About a quarter of those were measured as diffusivities, which we multiplied by our own heat capacities. For 19 oxide and nitride films the median was 0.8 too, but that range was 0.5 to 1.6, and it predicted the changes between one laboratory's films no better than assuming none. In–Zn and In–Ga–Zn oxides read 0.45 to 0.75, and no oxide of Hf or Zr could be checked. Other temperatures are nearly unchecked, and the cold values can be much lower still, as Si₃N₄'s was at 100 K.", "at_300_k_w_per_m_k": 0.847, "along_x_y_and_z_at_300_k_w_per_m_k": [0.785, 0.879, 0.876], "by_temperature_w_per_m_k": {"100 K": 0.332, "150 K": 0.511, "200 K": 0.655, "250 K": 0.765, "300 K": 0.847, "400 K": 0.953, "500 K": 1.01, "600 K": 1.05}}, "dielectric_response": {"method": "Perturbation theory in r²SCAN+rVV10 by our DFT code, on a shifted 2×2×2 mesh, with the ions' part from the harmonic modes at Γ. One soft mode can dominate that part in a cell.", "known_error": "These weren't themselves checked against measurements. In 356 oxide cells both constants were a median 2% above those of a method in VASP, whose static constant erred by about 25% against measured oxides. That one was 1.6 to 1.8 times too high for five of nine films with much La or Zr, and only 0.4 to 0.6 of the four highest measured constants, those of Nb₂O₅, SrTa₂O₆, LaLuO₃ and a bismuth borate.", "electronic_dielectric_constant": 4.13, "static_dielectric_constant": 15.8, "mean_born_charges_e": {"Al": 2.65, "Hf": 4.4, "La": 4.14, "N": -2.64, "O": -2.24}}, "run_times": ["r²SCAN+rVV10 relaxation, perturbation theory with a field and Allen–Feldman sums in our DFT code (97 atoms): 450 s on 16 vCPUs (AMD EPYC)."]}